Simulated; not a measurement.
{"formula": "In5Bi", "space_group": "R32", "property": "optical response and colour of a metal", "method": {"name": "r²SCAN", "program": "dft", "known_error": "In our tests on 21 metals, its reflectance near 633 nm missed the measured one by 4 percentage points in the median, but by 19 to 28 in copper, TiN and AuAl₂, and in an earlier test by 38 in VN."}, "notes": ["The spectrum is that of independent particles, without local fields or spin–orbit coupling. The free electrons' damping isn't calculated, but taken as 0.1 eV. The transitions between bands are smeared by 0.1 eV, and their lifetimes, which would smooth peaks and dips, are left out.", "A reflectance is a flat surface's at normal incidence, and the colour is that of its mirror reflection in daylight. They and ε are means over polarisations. The film is free-standing and has that mean ε, and the sunlight is AM1.5G. The sphere is far smaller than the wavelength, and a value for a range is a mean over photon energy.", "The lowest plasmon is taken as the first energy at which ε₁ rises through zero with an ε₂ under 2, or under 5 if that zero is sharp. The strongest peak of energy loss can lie far higher. Over 8 eV ε₁ often grazes zero, so the plasmon can be many eV wide, and another zero could have counted. Its energy hasn't been tested against measurement."], "caution": "The crystal's structure or ground state is in some doubt; see the notes after the results.", "structure": {"cell": {"a": 5.799, "c": 17.171}, "sites": [["In", "6c", 0, 0, 0.1794], ["In", "9d", 0.3261, 0, 0], ["Bi", "3b", 0, 0, 0.5]], "relaxed_in": "r²SCAN", "starting_structure": "a calculated one, made by putting other elements into a structure from the Materials Project or the Crystallography Open Database and relaxing it with the learned potential PET-OMat"}, "values": {"unscreened_plasma_energy_of_free_electrons_eV": 7.18, "least_unscreened_plasma_energy_over_polarisations_eV": 5.83, "polarisation_of_plasmon_and_onset": "across c", "lowest_plasmon_eV": 11.1, "interband_onset_eV": null, "reflectance_percent": {"450 nm": 87, "550 nm": 86, "633 nm": 86, "650 nm": 86}, "permittivity_at_633_nm": {"ε1": -41, "ε2": 23}, "interband_ε2": {"0.5 eV": 136, "0.75 eV": 97, "1 eV": 92, "1.25 eV": 72, "1.5 eV": 48, "2 eV": 21, "3 eV": 6.5, "5 eV": 1.6}, "plasmonic_quality_−ε1/ε2_at_633_nm": 1.7, "colour_CIELAB": {"L*": 94, "a*": 0, "b*": 0, "C*": 0}, "sunlight_absorbed_by_an_opaque_piece_percent": 15, "daylight_through_a_10_nm_film_percent": 13, "width_of_hyperbolic_range_eV": 0.0, "absorption_of_a_small_sphere_in_water_um2_per_um3": {"400 to 700 nm": 5.0, "700 to 1350 nm": 1.3}, "mean_interband_ε2_from_800_to_2500_nm": 84}, "ground_state": {"method": "r²SCAN", "program": "dft", "energy_above_hull_meV_per_atom": 82, "magnetic_order": "none"}, "notes_on_the_results": {"notes": ["The free electrons' plasma energy is 7.18 eV (7.8 across c and 5.8 along c). The plasmon is given for light polarised across c, where the crystal conducts best. With the transitions between bands, the lowest plasmon lies at 11.10 eV, where that polarisation's ε₁ rises through zero and ε₂, with the free electrons' part, is 0.12.", "For light polarised across c, the ε₂ of the transitions between bands is already over 1 at 0.3 eV, the lowest energy that is looked at, so no onset is given. A clear window, in which it stays under 1 just above the plasmon, is looked for only where the plasmon lies under 5 eV.", "At 633 nm, depending on the polarisation, it reflects 87% across c and 84% along c, a contrast of 3 points.", "The absorption of a small sphere of it in water has no strong, clear peak between 0.5 and 5 eV, but rises to 88 μm² per μm³ by 5 eV. The sphere's plasmon needs ε₁ near −3.5 and a small ε₂.", "The remaining notes are on the crystal's structure and ground state.", "Another structure of this formula, one from Alexandria in space group Cmmm, lies 11 meV per atom below the crystal."]}, "run_times": {"this_property": ["r²SCAN single point with independent-particle optics (6 atoms, 432 k-points, 89 bands, k·p interpolation between the k-points): 77 s on 4 vCPUs (AMD EPYC)."]}}